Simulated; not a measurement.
{"formula": "SiB6", "space_group": "Pm-3m", "property": "the elastic constants, and the bulk, shear and Young's moduli", "method": {"name": "small strains, starting from the crystal as relaxed in optB86b-vdW", "program": "VASP 6.6.1", "run_in": "optB86b-vdW", "as_run": ["VASP strained the relaxed crystal, in optB86b-vdW."], "by_quantity": ["elastic constant C₁₁, elastic constant C₁₂, elastic constant C₁₃, elastic constant C₃₃, elastic constant C₄₄, elastic constant C₆₆: optB86b-vdW; from a calculation that gave no moduli"], "in_general": "The cell is strained slightly along each independent direction, its atoms are relaxed, and the elastic constants are read from the stresses, in the ground state's own method and magnetic order. The moduli are Hill's means for a dense polycrystal at 0 K. They say how a perfect crystal gives at first, and nothing of when it yields or breaks. Our DFT code, VASP or ABINIT gives the forces and stresses, and our own scripts fit the constants to them. Outside our DFT code they also relax the atoms, and they correct VASP's stress for its cutoff."}, "notes": ["VASP strained the relaxed crystal, in optB86b-vdW."], "caution": "Some of these results are doubtful; see the notes after them.", "values": {"bulk_modulus_in_GPa": null, "shear_modulus_in_GPa": null, "Young's_modulus_in_GPa": null}, "structure": {"cell": {"a": 4.134}, "sites": [["Si", "1a", 0, 0, 0], ["B", "6f", 0.1997, 0.5, 0.5]], "relaxed_in": "optB86b-vdW", "starting_structure": "a calculated one from the Materials Project"}, "notes_on_the_results": {"notes": ["Elastic constants in GPa (atoms relaxed under strains of about 2%): C₁₁ = 403, C₁₂ = 23.9, C₄₄ = −9.2.", "The crystal is mechanically unstable, and has no moduli: the strain ε₆ lowers its energy."], "on_the_method": {"caveats": ["The crystal is mechanically unstable, and has no moduli: the strain ε₆ lowers its energy.", "This cubic structure comes from an early report, and calculations find it mechanically unstable. Real SiB₆ is a far larger, disordered orthorhombic crystal."]}}, "run_times": {"this_calculation": ["The learned potential PET-OMat, finite-difference Hessian to precondition DFT's relaxation, 2 runs (7 atoms): 11 s each on 4 vCPUs (AMD EPYC).", "VASP, optB86b-vdW relaxation in a fixed cell for the elastic constants, 2 runs (7 atoms, 16×16×16 k-mesh, 3 steps): 2.2 to 2.4 min each on 16 vCPUs (Intel Xeon).", "Together these used 75 vCPU-minutes."]}}